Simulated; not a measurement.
{"formula": "C8H20N6NiS2", "space_group": "P-1", "property": "band gap", "method": {"name": "HSE06, without phonons or spin–orbit coupling, but for the values that name the coupling", "program": "dft", "known_error": ""}, "notes": ["Coordinates of k are in the reciprocal axes of the conventional cell."], "structure": {"cell": {"a": 5.578, "b": 7.397, "c": 7.882, "alpha": 90.24, "beta": 93.1, "gamma": 95.39}, "sites": [["Ni", "1a", 0, 0, 0], ["C", "2i", 0.1161, 0.1432, 0.684], ["C", "2i", 0.1691, 0.6922, 0.1713], ["C", "2i", 0.3266, 0.6171, 0.6731], ["C", "2i", 0.3606, 0.1275, 0.273], ["N", "2i", 0.0944, 0.8749, 0.2077], ["N", "2i", 0.2914, 0.9619, 0.3159], ["N", "2i", 0.4823, 0.7716, 0.6193], ["H", "2i", 0.0182, 0.6067, 0.112], ["H", "2i", 0.0664, 0.2119, 0.5665], ["H", "2i", 0.1643, 0.0084, 0.6533], ["H", "2i", 0.1618, 0.657, 0.7271], ["H", "2i", 0.2271, 0.6312, 0.2909], ["H", "2i", 0.2683, 0.2194, 0.7517], ["H", "2i", 0.2771, 0.5268, 0.5642], ["H", "2i", 0.3181, 0.7059, 0.087], ["H", "2i", 0.4206, 0.8394, 0.5144], ["H", "2i", 0.4223, 0.5411, 0.769], ["S", "2i", 0.2489, 0.225, 0.0879]], "relaxed_in": "r²SCAN+rVV10", "starting_structure": "a measured one from the Crystallography Open Database"}, "values": {"band_gap_eV": 3.62, "gap_type": "direct", "valence_top_at": "Γ", "conduction_bottom_at": "Γ", "least_direct_gap_eV": 3.62, "band_gap_with_spin_orbit_eV": 3.61}, "ground_state": {"method": "r²SCAN+rVV10", "program": "dft", "energy_above_hull_meV_per_atom": 200, "band_gap_eV": 1.74, "magnetic_order": "none"}, "notes_on_the_results": {"notes": ["The valence bands are as high at the zone-boundary point k = (0, 0.5, 0), to within 0.01 eV.", "The gap with spin–orbit coupling is HSE06's, less the 0.01 eV that the coupling takes from the gap in r²SCAN on this structure.", "The remaining notes are on the crystal's structure and ground state.", "Its volume ends 6% smaller than in the measured structure from which it began. The calculation leaves out thermal and zero-point expansion."]}, "run_times": {"this_property": ["HSE06 single point with band energies (37 atoms, 36 k-points, bands at 7 k-points): 26 s on 16 vCPUs (AMD EPYC).", "r²SCAN single point, 2 runs (37 atoms): 7 s (36 k-points) and 12 s (126 k-points) on 16 vCPUs (AMD EPYC).", "r²SCAN single point with band energies, 2 runs (37 atoms, 36 k-points): 9 s (bands at 53 k-points) and 13 s (bands at 125 k-points) on 16 vCPUs (AMD EPYC).", "r²SCAN+SOC single point with band energies (37 atoms, 36 k-points, with a search for the band edges over many further k-points): 18 s on 16 vCPUs (AMD EPYC).", "Together these used 23 vCPU-minutes.", "Of these, the runs added for a study of the band edges with spin–orbit coupling (methods run: r²SCAN, r²SCAN+SOC) used 16 vCPU-minutes.", "A calculation may also rest on runs that weren't added for it."]}}